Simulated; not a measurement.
{"formula": "ScIn(BO3)2", "space_group": "R-3", "property": "point defect", "of": {"defect": "Mg on Sc's site"}, "method": {"name": "DD-RSH-CAM supercell at one k-point, with the atoms held where r²SCAN left them after a search in PBEsol, and corrected for its size", "program": "VASP 6.6.1, with our DFT code for the band gap and the permittivities, and pydefect 0.10.1 for the correction", "known_error": "Four deep acceptors' levels were 0.4 to 1.2 eV deeper than measured."}, "notes": ["Charges from +1 to −1 were calculated, in a supercell of 80 atoms whose images lie 9.6 Å apart. There, at one mean-value k-point, away from Γ, VASP relaxed eight defect structures with PBEsol, and then, with r²SCAN, the best at each charge that the defect held. A relaxation stops, often at its first step in the second functional, once it is predicted to gain under 4 meV more in the first or 8 meV in the second, and that gain is counted. One that runs out of steps may have up to 50 meV left. The size correction (after Kumagai and Oba) uses a static permittivity of 10.4 to 10.9 by axis.", "Only the nearest neighbours are listed, so longer bonds may be left out.", "In our tests on nine oxides of Zn, Cd or main-group metals, DD-RSH-CAM's gap was always wider than the measured one, by 0.7 eV on average. So this gap may be too wide, and levels may lie nearer one edge or both than is given.", "The remaining notes are on the crystal's structure and ground state.", "The gap in r²SCAN is typically 20 to 30% too narrow, by our tests."], "caution": "Some of these results are doubtful; see the notes after them.", "values": {"host_band_gap_eV": 7.65, "stable_charges": [0, -1], "further_charges_may_be_stable": true, "transition_levels": [{"charges": "0/-1", "above_valence_band_eV": 1.98, "below_conduction_band_eV": 5.67}]}, "structure": {"cell": {"a": 4.804, "c": 15.387}, "sites": [["Sc", "3a", 0, 0, 0], ["In", "3b", 0, 0, 0.5], ["B", "6c", 0, 0, 0.2503], ["O", "18f", 0.0084, 0.2907, 0.7493]], "relaxed_in": "r²SCAN", "starting_structure": "a calculated one, made by putting other elements into a structure from the Materials Project or the Crystallography Open Database and relaxing it with the learned potential PET-OMat"}, "ground_state": {"method": "r²SCAN", "program": "our DFT code", "energy_above_hull_meV_per_atom": 0, "magnetic_order": "none"}, "notes_on_the_results": {"notes": ["VASP then ran DD-RSH-CAM on three of the defect's structures and on the perfect cell, with the atoms held. Those are the states that were stable in r²SCAN or might become so, and the hybrid hasn't tested any other charge. The valence-band top is the perfect cell's highest level, moved by r²SCAN's step from its k-point to the true top, and the gap of 7.6 eV is DD-RSH-CAM's by our DFT code. DD-RSH-CAM's share of exact exchange falls from 100% at short range to 28% at long range, which is the inverse of the crystal's electronic permittivity, and is half way between at 0.3 Å.", "As the Fermi level rises through the gap, the defect's charge goes from 0 to −1. (0/−1) lies 1.98 eV above the valence-band top and 5.67 eV below the conduction-band bottom. No positive state was found to be stable in the gap (but no starting structure put a second hole into the first one's distortion).", "Counting from the valence-band top, the study from r²SCAN's energies, in HSE06's gap of 6.0 eV, has (0/−1) at 1.27 eV. That puts (0/−1) 4.71 eV below HSE06's conduction-band bottom. That study's energy at a charge of 0 isn't plain r²SCAN's, whose self-interaction tends to spread a carrier. The trapped hole's energy is taken from its orbital, as calculated in the same structure without that carrier.", "At a charge of −1, it has 6 O at 2.11 Å, where Sc had 6 O at 2.12 Å. At a charge of 0, with one unpaired electron and 79% of the atoms' spin on one O, it has 6 O at 2.03 to 2.28 Å, where Sc had 6 O at 2.12 Å.", "At a charge of 0, DD-RSH-CAM leaves a force of 1.3 eV/Å, net of any in the perfect cell, on an atom, so that state might gain up to some tenths of an eV by relaxing. With self-interaction taken out, the study in r²SCAN traps a hole 1.27 eV from the valence-band top, at a charge of 0. Methods can differ by half an eV or more on such a carrier, even on one structure."]}, "run_times": {"this_property": ["Our DFT code, r²SCAN DFPT permittivity and Born charges with their ground state (10 atoms, 100 k-points, further k-points of its own for the field's response): 7 s on 16 vCPUs (AMD EPYC).", "Our DFT code, RPA@r²SCAN dielectric matrix at one q-point with its ground state (10 atoms, 4 k-points, 920 empty bands, 150 eV screening cutoff): 7 s on 16 vCPUs (Intel Xeon).", "Our DFT code, DD-RSH-CAM single point (10 atoms, 4×4×4 k-mesh): 10 s on 16 vCPUs (AMD EPYC).", "Our DFT code, DD-RSH-CAM's screened stand-in single point with band energies (10 atoms, 4×4×4 k-mesh, bands at 1 k-point): 25 s on 16 vCPUs (Intel Xeon).", "Our DFT code, r²SCAN single point (10 atoms, 100 k-points): 7 s on 4 vCPUs (Intel Xeon Platinum 8488C).", "Our DFT code, HSE06 single point with band energies (10 atoms, 4×4×4 k-mesh, bands at 1 k-point): 16 s on 16 vCPUs (AMD EPYC).", "Our DFT code, r²SCAN single point with band energies (10 atoms, 196 k-points, bands at 4 k-points): 6 s on 4 vCPUs (Intel Xeon).", "Our DFT code, r²SCAN DFPT Γ-point phonons, permittivity and Born charges with their ground state (10 atoms, 100 k-points, further k-points of its own for the field's response): 15 s on 16 vCPUs (AMD EPYC).", "pydefect, finite-size charge corrections, 14 runs: 2 to 4 s each on 4 vCPUs (AMD EPYC), summing to 35 s.", "Its runs, timed or not, include those on the perfect crystal, and the semilocal search for the defect's structures."]}}